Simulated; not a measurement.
{"formula": "RbDyS2", "space_group": "R-3m", "property": "lattice thermal conductivity", "of": {"temperature_K": 600}, "method": {"name": "the phonons' Boltzmann equation with three-phonon, four-phonon and isotope scattering, and wave-like tunnelling between branches, on forces from r²SCAN+rVV10", "program": "Our DFT code, phono3py 4.13 and FourPhonon 1.3, with our own scripts for the force constants", "known_error": "In our test of r²SCAN near 300 K on 44 crystals that are bonded in three dimensions, it lay typically 13% above single crystals' measured values and 50% above polycrystals', and one in ten was off by a factor of 2."}, "notes": ["The conductivity is a mean over directions, for the perfect lattice as it is at 0 K, whether or not that survives to this temperature.", "The force constants were fitted to the forces in 108 randomly displaced supercells, with Born charges found by perturbation theory in our DFT code with r²SCAN.", "The strongest bonds set the cubic forces' share, which says little of a loosely held atom.", "The carriers' medians are weighted by the heat that each mode carries, and that of the free path needn't be the product of the other two. These medians follow whichever modes still carry the heat, so more scattering can raise them.", "Branches are counted from the lowest at each wavevector.", "The phonons' mesh has 3,969 wavevectors, and a listed mode's share of the heat is that of all its equivalent wavevectors together. The modes nearest Γ also stand for the longer waves that the mesh misses, so their shares, and those of the lowest frequencies, depend on the mesh. The four-phonon rates are sampled at random, so the lifetime and share of a mode that is scattered mostly that way can be far off.", "Tunnelling between branches is in the conductivity, and is left out of the shares of the heat and of the medians.", "The 4f levels of Dy, which scatter phonons and hold heat in a real crystal, are left out.", "Wavevectors q are in the reciprocal axes of the conventional cell.", "Our tests of these vibrations against measurement had no crystal with a partly filled 4f shell in the core.", "The remaining notes are on the crystal's structure and ground state.", "Dy is calculated as trivalent, with its 4f electrons held in the core, so their moment and levels are left out. Its PAW file is pslibrary's, regenerated with an added f projector that was set by agreement with VASP.", "The gap in r²SCAN+rVV10 is usually too narrow, but the 4f levels that are left out, above all Pr's and Tb's, can really lie inside a wide gap, and make the real one narrower still."], "values": {"conductivity_W_per_m_K": 2.1, "conductivity_by_axis_W_per_m_K": {"a": 2.5, "b": 2.5, "c": 1.4}, "isotopically_pure_conductivity_W_per_m_K": 2.1, "conductivity_in_100_nm_grains_W_per_m_K": 1.7, "conductivity_by_axis_within_one_100_nm_grain_W_per_m_K": {"a": 2.1, "b": 2.1, "c": 1.1}, "frequency_below_which_heat_is_carried_in_100_nm_grains_cm-1": {"50%": 61, "90%": 116}, "percent_of_heat_by_the_lowest_three_branches_in_100_nm_grains": 72, "lattice_thermal_diffusivity_mm2_per_s": 1.4, "isochoric_heat_capacity_MJ_per_m3_K": 1.52, "heat_carriers": {"median_free_path_nm": 12, "median_speed_km_per_s": 2.0, "median_lifetime_ps": 6.0, "percent_of_heat_capacity_that_carries_half_the_heat": 3.0}, "frequency_below_which_heat_is_carried_cm-1": {"50%": 55, "90%": 106}, "percent_of_heat_by_frequency_cm-1": {"0 to 20": 8, "20 to 40": 21, "40 to 60": 26, "60 to 80": 20, "80 to 100": 11, "100 to 120": 6, "120 to 140": 2, "140 to 160": 0, "160 to 180": 0, "180 to 200": 1, "over 200": 5}, "percent_of_heat_by_branch": {"1": 29, "2": 24, "3": 23, "4": 4, "5": 12, "6": 3, "7 to 12": 5}, "modes_that_carry_the_most_heat": [{"branch": 3, "at": "q = (1/21, 0, 0)", "equivalent_wavevectors": 6, "frequency_cm-1": 21, "speed_km_per_s": 4.6, "lifetime_ps": 26, "percent_of_heat": 2.8}, {"branch": 1, "at": "q = (0, 1/21, 1/3)", "equivalent_wavevectors": 6, "frequency_cm-1": 17, "speed_km_per_s": 2.6, "lifetime_ps": 61, "percent_of_heat": 2.0}, {"branch": 2, "at": "q = (1/21, 0, 1/3)", "equivalent_wavevectors": 6, "frequency_cm-1": 17, "speed_km_per_s": 2.6, "lifetime_ps": 57, "percent_of_heat": 1.9}, {"branch": 3, "at": "q = (0, 0, 1/3)", "equivalent_wavevectors": 2, "frequency_cm-1": 21, "speed_km_per_s": 4.2, "lifetime_ps": 49, "percent_of_heat": 1.8}, {"branch": 2, "at": "q = (1/21, 0, 0)", "equivalent_wavevectors": 6, "frequency_cm-1": 12, "speed_km_per_s": 2.8, "lifetime_ps": 38, "percent_of_heat": 1.5}, {"branch": 3, "at": "q = (0, 1/21, 1/3)", "equivalent_wavevectors": 6, "frequency_cm-1": 27, "speed_km_per_s": 4.0, "lifetime_ps": 17, "percent_of_heat": 1.3}, {"branch": 3, "at": "q = (1/21, 1/21, 0)", "equivalent_wavevectors": 6, "frequency_cm-1": 35, "speed_km_per_s": 4.3, "lifetime_ps": 17, "percent_of_heat": 1.3}, {"branch": 1, "at": "q = (1/21, 0, 1/3)", "equivalent_wavevectors": 6, "frequency_cm-1": 14, "speed_km_per_s": 2.1, "lifetime_ps": 46, "percent_of_heat": 1.0}], "heat_capacity_weighted_anharmonic_linewidth_percent_of_frequency": 3.7, "cubic_forces_at_classical_thermal_displacements_percent_of_harmonic": 28, "four_phonon_percent_of_heat_carrying_phonons_scattering": 18, "tunnelling_percent_of_conductivity": 5}, "structure": {"cell": {"a": 4.036, "c": 22.828}, "sites": [["Rb", "3a", 0, 0, 0], ["Dy", "3b", 0, 0, 0.5], ["S", "6c", 0, 0, 0.2312]], "relaxed_in": "r²SCAN+rVV10", "starting_structure": "a measured one from the Crystallography Open Database"}, "ground_state": {"method": "r²SCAN+rVV10", "program": "our DFT code", "energy_above_hull_meV_per_atom": 0, "magnetic_order_without_4f_moments": "none"}, "notes_on_the_results": {"notes": ["The conductivity would be 28% higher without four-phonon scattering, and 4% lower in the relaxation-time approximation.", "Our own correction for the longest sound waves, which phono3py's mesh samples poorly, gives 6% of the conductivity.", "The grains' walls are taken to scatter every phonon. The conductivity in grains includes 0.11 W/(m K) of tunnelling, which was calculated again with the walls' scattering added to the modes' widths. The values by axis within one grain include tunnelling.", "Tunnelling isn't calculated again for the mean values without four-phonon scattering and with one isotope of each element, but is held at 0.11 W/(m K).", "By the fitted force constants, the lowest optical mode at Γ is 75 cm⁻¹, moving the atoms mostly perpendicular to c, with 70% of its kinetic energy on Rb and 28% on Dy; and the lowest mode of the waves that double the cell, at q = (0, 0, 3/2), is 41 cm⁻¹, moving the atoms mostly perpendicular to c, with 80% of its kinetic energy on Dy and 20% on S. A mode can be low because its atoms are heavy, so these shares needn't show which atom is held most loosely.", "A separate calculation of its harmonic spectrum, by frozen waves, found no imaginary mode at its own wavevectors."]}, "run_times": {"this_property": ["Drawing of randomly displaced supercells: 1 s on 4 vCPUs (Intel Xeon).", "Our DFT code, r²SCAN+rVV10 single point, 42 runs: from 6 s (32 atoms, 2×2×2 k-mesh) to 20 s (32 atoms, 24 k-points) on 16 vCPUs, summing to 7.7 min.", "Our DFT code, r²SCAN+rVV10 single point, 70 runs: from 9 s (16 atoms, 2×2×2 k-mesh) to 31 s (24 atoms, 12 k-points) on 4 vCPUs (AMD EPYC), summing to 20 min.", "Our DFT code, r²SCAN DFPT permittivity and Born charges with their ground state (4 atoms, 100 k-points, 240-point k-mesh for the field's response in a reduced basis, 1,400-point k-mesh for the sum of the electric susceptibility): 2.0 min on 4 vCPUs (AMD EPYC).", "phono3py and FourPhonon, phonon Boltzmann transport with three-phonon scattering and randomly sampled four-phonon processes, after a fit of force constants to given forces (4 atoms, 3,969 three-phonon q-points): 3.2 min on 16 vCPUs (AMD EPYC).", "Together these used 4.4 vCPU-hours."]}}